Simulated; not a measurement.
{"formula": "Sc3Ga3Al2", "space_group": "Cmcm", "property": "plasma frequency and Fermi velocity", "method": {"name": "r²SCAN", "program": "The DFT code and BoltzTraP2 26.3.1", "known_error": "In our tests on 28 metals, its plasma frequencies missed the measured ones by 13% in the median and were mostly too high, most of all in the magnets Fe and FeSn, at 1.7 and 2.6 times the measured."}, "notes": ["BoltzTraP2 interpolated the bands from 949 irreducible k-points. The sums over the Fermi surface are at 300 K, without spin–orbit coupling. The plasma frequency is Drude's, unscreened. All electrons are taken to have one mean free path λ, which isn't calculated. Correlations that make electrons heavier are left out."], "values": {"plasma_frequency_eV": 2.79, "rms_fermi_velocity_1e5_m_per_s": 2.94, "resistivity_times_mean_free_path_1e-16_ohm_m2": 20.1, "lowest_plasma_frequency_eV": 2.52, "highest_plasma_frequency_eV": 3.21, "resistivity_times_mean_free_path_along_best_axis_1e-16_ohm_m2": 15.8, "resistivity_times_mean_free_path_along_worst_axis_1e-16_ohm_m2": 24.0}, "structure": {"cell": {"a": 4.16, "b": 10.396, "c": 13.707}, "sites": [["Sc", "4c", 0, 0.1495, 0.25], ["Sc", "8f", 0, 0.4287, 0.1164], ["Ga", "4c", 0, 0.8663, 0.25], ["Ga", "8f", 0, 0.1063, 0.0437], ["Al", "8f", 0, 0.2814, 0.5999]], "relaxed_in": "r²SCAN", "starting_structure": "a calculated one from the Alexandria database"}, "ground_state": {"method": "r²SCAN", "program": "dft", "energy_above_hull_meV_per_atom": 46, "magnetic_order": "none"}, "notes_on_the_results": {"notes": ["The plasma frequency is 3.21 eV along c, 2.60 along a and 2.52 along b, with a root mean square of 2.79. On their own k-mesh, these sums have 0.64 states per eV and atom at the Fermi level.", "The resistivity times λ is 15.8 × 10⁻¹⁶ Ω m² along c, 22.7 along a and 24.0 along b, with a harmonic mean of 20.1."]}, "run_times": {"this_property": ["r²SCAN single point with band energies, 7 runs (16 atoms, 160 k-points): from 12 s (bands at 60 k-points) to 54 s (bands at 949 k-points) on 16 vCPUs (AMD EPYC), summing to 3.5 min.", "BoltzTraP2, band interpolation and Boltzmann transport, 4 runs (16 atoms, 10 bands): from 2 s (60 irreducible k-points) to 6 s (949 irreducible k-points) on 4 vCPUs (AMD EPYC), summing to 14 s.", "Together these used 56 vCPU-minutes."]}}